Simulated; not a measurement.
{"formula": "RbK2LaF6", "space_group": "R3", "property": "electric field gradients and quadrupole couplings", "method": {"name": "r²SCAN", "program": "dft", "known_error": "In our tests on 74 crystals, 83 quadrupole couplings of various elements lay typically 10% from the measured ones, and within 25% four times in five, though small ones can be far off."}, "notes": ["The gradients are for atoms at rest. Vzz is the tensor's principal value of largest size. A coupling is the size of eQVzz/h, for the isotope's tabulated quadrupole moment Q (Stone, IAEA, INDC(NDS)-0833, 2021). A site's number counts its element's sites in the structure's order.", "The remaining notes are on the crystal's structure and ground state.", "The gap of a halide in r²SCAN is typically 25 to 35% too narrow, by our tests."], "caution": "Some of these results are doubtful; see the notes after them.", "values": {"sites": {"Rb": {"Vzz_1e21_V_per_m2": 2.19, "asymmetry": 0.0, "isotope": "87Rb", "quadrupole_coupling_size_MHz": 7.06, "highest_NQR_line_MHz": 3.53}, "K1": {"Vzz_1e21_V_per_m2": 1.9, "asymmetry": 0.0, "isotope": "39K", "quadrupole_coupling_size_MHz": 2.77, "highest_NQR_line_MHz": 1.38}, "K2": {"Vzz_1e21_V_per_m2": 0.36, "asymmetry": 0.0, "isotope": "39K", "quadrupole_coupling_size_MHz": 0.527, "highest_NQR_line_MHz": 0.264}, "La": {"Vzz_1e21_V_per_m2": 5.04, "asymmetry": 0.0, "Vzz_axis": "along c", "isotope": "139La", "quadrupole_coupling_size_MHz": 25.1, "highest_NQR_line_MHz": 5.38}, "F1": {"Vzz_1e21_V_per_m2": -0.27, "asymmetry": 0.55}, "F2": {"Vzz_1e21_V_per_m2": 0.64, "asymmetry": 0.93}}}, "structure": {"cell": {"a": 6.635, "c": 16.968}, "sites": [["Rb", "3a", 0, 0, 0], ["K", "3a", 0, 0, 0.217], ["K", "3a", 0, 0, 0.7238], ["La", "3a", 0, 0, 0.5088], ["F", "9b", 0.0383, 0.7045, 0.1147], ["F", "9b", 0.0747, 0.4005, 0.2674]], "relaxed_in": "r²SCAN", "starting_structure": "a calculated one from the Alexandria database"}, "ground_state": {"method": "r²SCAN", "program": "dft", "energy_above_hull_meV_per_atom": 63, "magnetic_order": "none"}, "notes_on_the_results": {"notes": ["Where the asymmetry is near 1, Vzz's sign and axis say little."]}, "run_times": {"this_property": ["r²SCAN single point with electric field gradients (10 atoms, 6×6×6 k-mesh): 17 s on 4 vCPUs (Intel Xeon)."]}}